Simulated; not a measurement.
{"formula": "NiMn2O4", "space_group": "Fdd2", "property": "magnetic ground state among collinear orders", "method": {"name": "r²SCAN+U (U = 2.4 eV on Ni and 1.7 eV on Mn)", "program": "dft", "known_error": "On oxides and halides with a U in our tests, it told rightly whether a magnet has a net moment or is an antiferromagnet in 158 of 184, missed measured ordered moments by 0.3 μB on average, and gave an order to 10 of 11 that really have none. Its competing phases and elements may have used any of our builds. Put on one zero, their energies agreed within 0.13 meV per atom in nine of ten, but about one magnetic run in fifty ended in another state."}, "notes": ["The moments are spins alone, and a site's is that within a sphere whose radius is about 0.4 of its atom's shortest bond.", "A label such as O1 counts that element's sites, in the structure's order.", "In our tests on oxides, the gap in r²SCAN with a U missed measured ones by 0.5 eV on average, and was about as often too wide as too narrow.", "With a U, an order of the d orbitals can distort a crystal far more than it really does."], "caution": "Some of these results are doubtful; see the notes after them.", "structure": {"cell": {"a": 8.3, "b": 9.401, "c": 7.722}, "sites": [["Ni", "8a", 0, 0, 0], ["Mn", "16b", 0.1169, 0.127, 0.6083], ["O", "16b", 0.0999, 0.115, 0.3594], ["O", "16b", 0.1152, 0.3798, 0.1059]], "relaxed_in": "r²SCAN+U (U = 2.4 eV on Ni and 1.7 eV on Mn)", "starting_structure": "a calculated one from the Materials Project"}, "values": {"magnetic_order": "antiferromagnetic", "kind_of_order_is_decided_in_this_method": true, "net_moment_μB_per_formula_unit": 0.0, "site_moments_μB": {"Ni": [1.67, -1.67], "Mn": [3.32, -3.32], "O1": [0.06, -0.06]}, "list_of_orders": [{"order": "the ground state's order (spins opposed in all of the Mn–Mn pairs at 2.85 Å, all at 3.06 Å, none at 3.08 Å, all of the Mn–Ni pairs at 3.27 Å and all of the Ni–Ni pairs at 3.69 Å)", "energy_meV_per_magnetic_atom": -54}, {"order": "spins opposed in all of the Mn–Mn pairs at 2.85 Å, all at 3.06 Å, none at 3.08 Å, half of the Mn–Ni pairs at 3.27 Å and none of the Ni–Ni pairs at 3.69 Å", "energy_meV_per_magnetic_atom": -52}, {"order": "spins opposed in half of the Mn–Mn pairs at 2.85 Å, half at 3.06 Å, half at 3.08 Å, 3/4 of the Mn–Ni pairs at 3.27 Å and none of the Ni–Ni pairs at 3.69 Å", "energy_meV_per_magnetic_atom": -51}, {"order": "Mn opposed to Ni (spins opposed in none of the Mn–Mn pairs at 2.85 Å, none at 3.06 Å, none at 3.08 Å, all of the Mn–Ni pairs at 3.27 Å and none of the Ni–Ni pairs at 3.69 Å)", "energy_meV_per_magnetic_atom": -48}, {"order": "parallel spins", "energy_meV_per_magnetic_atom": 0}]}, "measured": ["Measured on NiMn2O4 (phase not stated): saturation moment per atom 0.25 μB (4.2 K, cation distribution parameter y = 0.93).", "Measured on NiMn2O4 (Fd-3m): saturation moment per atom 0.0943 μB (cation distribution parameter y = 0.80)."], "ground_state": {"method": "r²SCAN+U", "program": "dft", "energy_above_hull_meV_per_atom": 68}, "notes_on_the_results": {"notes": ["By their coarse meshes of k-points, the list's energies can be several meV off.", "The crystal's relaxation began in space group I4_1/amd with 14 atoms in the primitive cell, and didn't keep that symmetry.", "The crystal lies 68 meV per atom above another structure of this formula, one built by analogy with a form of NiAl₂O₄, in space group P4_122.", "Spins are opposed in all of the Mn–Mn pairs at 2.83 Å and in all at 3.04 Å.", "This is the lowest state found from 19 collinear starts. The list's distances and energies, per Ni or Mn atom, are from rougher runs with fewer k-points, on the structure relaxed from parallel spins. With the two compared states relaxed and with the full k-points, this state lies 58 meV per Ni or Mn atom below parallel spins. The list leaves out further states, from −51 up.", "The electrons with a U may settle in several states, and this is the lowest that a search found in this cell. The orbitals with a U have less symmetry than the starting structure, and the atoms were free to follow. A run that starts from free atoms' orbitals, with high parallel spins, ends instead in another insulating state. That lies 55 meV per atom above the lowest state that a search of the orbitals finds, with both on a starting guess that a learned potential had relaxed and DFT hadn't."]}}